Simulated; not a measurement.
{"formula": "SrPdCu2", "space_group": "Pmmn", "property": "relaxed structure and formation energy", "method": {"name": "r²SCAN", "program": "dft", "known_error": "On alloys and other crystals with few anions or none in our tests, it missed measured formation enthalpies by 0.05 eV per atom and volumes by 1.5% on average. Its competing phases and elements may have used any of our builds. Put on one zero, their energies agreed within 0.13 meV per atom in nine of ten, but about one magnetic run in fifty ended in another state."}, "notes": ["A learned potential took the relaxation's first steps, and DFT finished it. No distortion of lower symmetry was looked for, except any that an order of spins or orbitals brings, so the crystal may be unstable against one.", "The hull is built from a list of measured and predicted phases of these elements, in the same method. Most of those were relaxed by a learned potential and then loosely by DFT, which in a few left the potential's cell as it was.", "In our tests the cohesive energies of 22 transition metals missed by 0.4 eV per atom on average, and a compound carries its elements' errors in proportion.", "The states at the Fermi level are averaged over about 0.1 eV.", "The formation energy is relative to fcc Sr (ferromagnetic in r²SCAN, unlike the real metal; the moments lower that metal by about 8 meV per Sr atom), fcc Pd (ferromagnetic in r²SCAN, unlike the real metal; the moments lower that metal by about 10 meV per Pd atom) and fcc Cu.", "Our list of phases has no other structure of this formula, so none was compared."], "values": {"formation_energy_eV_per_atom": -0.252, "energy_above_hull_meV_per_atom": 52, "cohesive_energy_eV_per_atom": 3.67, "band_gap_eV": 0.0, "states_at_fermi_level_per_eV_per_atom": 0.33, "unenhanced_sommerfeld_coefficient_mJ_per_K2_per_mol_of_atoms": 0.78, "density_g_per_cm3": 6.62, "volume_Å3_per_atom": 20.13, "magnetic_order": "none", "dimensions_of_bonding": 3, "is_polar": false, "nearest_neighbours_Å": {"Cu–Cu": 2.51, "Pd–Cu": 2.53, "Sr–Cu": 3.03}, "neighbours": {"Sr": "8 Cu (2 at 3.03, 2 at 3.23 and 4 at 3.37 Å) and 4 Pd (2 at 3.29 and 2 at 3.51 Å)", "Pd": "6 Cu (4 at 2.53 and 2 at 2.56 Å) and 4 Sr (2 at 3.29 and 2 at 3.51 Å)", "Cu": "3 Cu (2 at 2.51 and 1 at 2.56 Å), 3 Pd (2 at 2.53 and 1 at 2.56 Å) and 4 Sr (1 at 3.03, 1 at 3.23 and 2 at 3.37 Å)"}, "lowest_mixture_of_other_formulas": [{"formula": "SrCu13", "space_group": "Fm-3c", "share_of_atoms": 0.5, "formation_energy_eV_per_atom": -0.031, "structure_is_by_analogy": true}, {"formula": "SrPd", "space_group": "Cmcm", "share_of_atoms": 0.286, "formation_energy_eV_per_atom": -0.606, "structure_is_from": "the Materials Project"}, {"formula": "Sr2Pd3Cu", "space_group": "R-3m", "share_of_atoms": 0.214, "formation_energy_eV_per_atom": -0.538, "structure_is_by_analogy": true}], "energy_above_that_mixture_meV_per_atom": 52}, "structure": {"origin_choice": 2, "cell": {"a": 4.258, "b": 6.619, "c": 5.713}, "sites": [["Sr", "2a", 0.25, 0.25, 0.1162], ["Pd", "2b", 0.25, 0.75, 0.3229], ["Cu", "4e", 0.25, 0.0569, 0.5966]], "relaxed_in": "r²SCAN", "before_relaxation": {"source": "a calculated one from the Alexandria database", "space_group": "Pmmn", "origin_choice": 2, "cell": {"a": 4.311, "b": 6.609, "c": 5.783}, "sites": [["Sr", "2a", 0.25, 0.25, 0.1186], ["Pd", "2b", 0.25, 0.75, 0.312], ["Cu", "4e", 0.25, 0.0541, 0.6004]]}}, "notes_on_the_results": {"notes": ["No lower state came from starting with parallel spins."]}, "run_times": {"relaxation_and_ground_state": ["The learned potential PET-MAD, first guess at the structure, which DFT may not use (8 atoms): 18 s on 4 vCPUs (AMD EPYC).", "r²SCAN single point, 5 runs (8 atoms): from 15 s (192 k-points, light settings) to 36 s (588 k-points) on 4 vCPUs (Intel Xeon), summing to 2.2 min.", "r²SCAN relaxation (8 atoms, 240 k-points, 5 steps): 7 s on 16 vCPUs (AMD EPYC).", "r²SCAN single point with band energies (8 atoms, 280 k-points, bands at 246 k-points): 10 s on 16 vCPUs (Intel Xeon).", "Together these used 15 vCPU-minutes."]}}